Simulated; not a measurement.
{"formula": "CuRhSnS4", "space_group": "Imma", "property": "Seebeck coefficient against doping and temperature", "of": {"carriers": "electrons"}, "method": {"name": "Boltzmann equation at a constant relaxation time, on HSE06's bands with spin–orbit coupling", "program": "The DFT code and BoltzTraP2 26.3.1", "known_error": "In our tests on 16 doped crystals with gaps under 1 eV in r²SCAN, it missed 66 measured coefficients by 20 μV/K in the median, and nine in ten by under 70. Our tests had bands that were fitted to HSE06's levels at fewer k-points."}, "notes": ["Each mass is that of one parabolic band with as many electrons and the same conductivity or Seebeck coefficient.", "The values without an axis are for grains of all orientations side by side.", "While one sign of carrier conducts, the coefficient depends on how the relaxation time changes with energy, and not on its length. The second set of values has scattering in proportion to the density of states, which in doped crystals missed measurements by more, nearly always falling short, and sometimes had the wrong sign.", "Doping only moves the Fermi level in the static crystal's bands, which is crude at 10²¹ per cm³. Phonon drag and polarons are left out, and whether the crystal can be so doped or so heated isn't calculated.", "The remaining notes are on the crystal's structure and ground state.", "r²SCAN puts Cu's and Ag's filled d levels too high, so such a compound's gap is typically 0.6 to 1.1 eV too narrow, and can close."], "caution": "Some of these results are doubtful; see the notes after them.", "structure": {"cell": {"a": 7.175, "b": 7.209, "c": 10.108}, "sites": [["Cu", "4e", 0, 0.25, 0.6304], ["Rh", "4c", 0.25, 0.25, 0.25], ["Sn", "4a", 0, 0, 0], ["S", "8h", 0, 0.0265, 0.2498], ["S", "8i", 0.2487, 0.25, 0.4864]], "relaxed_in": "r²SCAN", "starting_structure": "a calculated one from the Alexandria database"}, "values": {"net_doping_per_cm3": [1e+18, 1e+19, 1e+20, 1e+21], "seebeck_coefficient_microvolt_per_K": {"300 K": [-383, -198, -108, -54], "600 K": [-540, -350, -204, -98], "900 K": [-649, -454, -276, -131]}, "seebeck_coefficient_with_scattering_by_density_of_states_microvolt_per_K": {"300 K": [-328, -144, -1, -22], "600 K": [-421, -227, -64, -36], "900 K": [-497, -301, -125, -48]}, "seebeck_coefficient_by_axis_microvolt_per_K": {"a": {"300 K": [-385, -201, -112, -54], "600 K": [-547, -357, -211, -101], "900 K": [-657, -462, -283, -135]}, "b": {"300 K": [-383, -198, -108, -54], "600 K": [-540, -349, -204, -97], "900 K": [-648, -452, -275, -129]}, "c": {"300 K": [-382, -197, -104, -53], "600 K": [-534, -344, -198, -97], "900 K": [-643, -447, -270, -130]}}, "conductivity_over_relaxation_time_1e18_per_ohm_m_s": {"300 K": [0.068, 0.67, 6.2, 52], "600 K": [0.063, 0.62, 5.9, 50], "900 K": [0.057, 0.56, 5.5, 48]}, "conductivity_over_relaxation_time_by_axis_1e18_per_ohm_m_s": {"a": {"300 K": [0.059, 0.59, 5.7, 51], "600 K": [0.057, 0.57, 5.5, 50], "900 K": [0.053, 0.53, 5.2, 47]}, "b": {"300 K": [0.071, 0.7, 6.4, 54], "600 K": [0.065, 0.65, 6.1, 52], "900 K": [0.059, 0.58, 5.6, 49]}, "c": {"300 K": [0.073, 0.72, 6.5, 51], "600 K": [0.066, 0.65, 6.0, 49], "900 K": [0.058, 0.58, 5.5, 47]}}, "undoped_seebeck_coefficient_microvolt_per_K": {"900 K": -584}, "undoped_seebeck_coefficient_with_scattering_by_density_of_states_microvolt_per_K": {"900 K": -845}, "undoped_seebeck_coefficient_by_axis_microvolt_per_K": {"a": {"900 K": -532}, "b": {"900 K": -619}, "c": {"900 K": -599}}, "undoped_conductivity_over_relaxation_time_1e18_per_ohm_m_s": {"900 K": 0.00073}, "undoped_conductivity_over_relaxation_time_by_axis_1e18_per_ohm_m_s": {"a": {"900 K": 0.00072}, "b": {"900 K": 0.00075}, "c": {"900 K": 0.00074}}, "undoped_carriers_of_each_sign_per_cm3": {"900 K": 1e+16}, "fermi_level_above_the_conduction_band_bottom_eV": {"300 K": [-0.05, 0.02, 0.15, 0.35], "600 K": [-0.17, -0.04, 0.11, 0.33], "900 K": [-0.32, -0.15, 0.05, 0.31]}, "conductivity_mass_in_electron_masses": {"300 K": [0.41, 0.42, 0.45, 0.54], "600 K": [0.45, 0.45, 0.48, 0.56], "900 K": [0.5, 0.5, 0.52, 0.59]}, "seebeck_mass_in_electron_masses": {"300 K": [0.42, 0.44, 0.85, 1.8], "600 K": [0.72, 0.76, 1.1, 1.8], "900 K": [1.1, 1.1, 1.3, 1.7]}, "highest_power_factor_over_relaxation_time_1e10_W_per_m_K2_s": {"300 K": 15, "600 K": 49, "900 K": 82}, "doping_at_that_power_factor_per_cm3": {"300 K": 1e+21, "600 K": 1e+21, "900 K": 1e+21}, "seebeck_coefficient_at_that_power_factor_microvolt_per_K": {"300 K": -54, "600 K": -100, "900 K": -134}, "with_a_coefficient_of_at_least_100_microvolt_per_K": {"highest_power_factor_over_relaxation_time_1e10_W_per_m_K2_s": {"300 K": 10}, "doping_at_that_power_factor_per_cm3": {"300 K": 2e+20}, "seebeck_coefficient_at_that_power_factor_microvolt_per_K": {"300 K": -100}}, "gap_of_these_bands_eV": 1.55}, "ground_state": {"method": "r²SCAN", "program": "dft", "energy_above_hull_meV_per_atom": 0, "magnetic_order": "none"}, "notes_on_the_results": {"notes": ["HSE06's levels were calculated at every k-point. A rough fit to them, from r²SCAN's bands, served only to choose the first of those k-points.", "The bands have a gap of 1.55 eV, against a gap of 0.86 eV in r²SCAN with spin–orbit coupling.", "Within 0.3 eV of their bottom, the conduction bands have minima at Γ (one valley), at a point near k = (0.43, 0.51, 0) (4 valleys, 0.16 eV higher), at the zone-boundary point k = (0, 0, 1) (one valley, 0.17 eV higher), at the zone-boundary point k = (0.5, 0.5, 0) (2 valleys, 0.18 eV higher) and further off at other points. Here k is in the reciprocal axes of the conventional cell. Valleys with a barrier of under 15 meV between them count as one. Where two bands cross, the interpolation can make the crossing look like a valley.", "The sums count the calculated bands' states within 1.2 eV of the band edges, with BoltzTraP2's limit on the Fermi function's argument (fd._FD_XMAX) set to 60. For the second set, our script finds the mean squared velocity at each energy in bins of 0.005 meV, on up to eight randomly shifted k-meshes.", "BoltzTraP2 interpolated the bands from 221 k-points that symmetry leaves distinct, and misses further points near the edges by about 3 meV. As a check, the sums were repeated with those further points in the interpolation, with other random shifts. That changes the given tables of Seebeck coefficients and conductivities by 3% or less, with a coefficient's size taken as at least 86 μV/K and at most 500.", "The undoped values hang on the gap, and the coefficient above all on the assumption that electrons and holes have the same relaxation time. At 900 K they hold only for a perfect crystal, since a real one's defects can outnumber so few carriers. At 300 and 600 K so few carriers cross the gap that they aren't given.", "The highest power factor is sought among the dopings of 10¹⁷ to 10²¹ per cm³ that give the coefficient the carriers' own sign, and leave the Fermi level within 0.5 eV of the gap. At 300 K it is still rising at one of those limits. At 300 K its coefficient is under 100 μV/K in size, so the carriers' own conduction of heat would leave a poor thermoelectric."]}, "run_times": {"this_property": ["r²SCAN+SOC single point with band energies, 9 runs (14 atoms, 4×4×4 k-mesh): from 11 s (bands at 6 k-points) to 45 s (bands at 88 k-points) on 16 vCPUs (AMD EPYC), summing to 4.1 min.", "Gaussian-process model of a hybrid's correction to the bands, 4 runs: 2 s each on 4 vCPUs (Intel Xeon), summing to 8 s.", "HSE06+SOC single point with band energies, 3 runs (14 atoms, 16 k-points, light settings): from 1.9 min (bands at 12 k-points) to 2.5 min (bands at 18 k-points) on 16 vCPUs (AMD EPYC), summing to 6.4 min.", "HSE06+SOC single point with band energies, 5 runs (14 atoms, 16 k-points, light settings): from 2.2 min (bands at 7 k-points) to 24 min (bands at 87 k-points) on 16 vCPUs (Intel Xeon), summing to 62 min.", "BoltzTraP2, band interpolation and Boltzmann transport, 2 runs (14 atoms, 11 bands): 22 s (221 irreducible k-points) and 22 s (257 irreducible k-points) on 4 vCPUs (Intel Xeon).", "BoltzTraP2, band interpolation and search for valleys (14 atoms, 11 bands, 221 irreducible k-points): 2 s on 4 vCPUs (Intel Xeon).", "Together these used 19 vCPU-hours."]}}